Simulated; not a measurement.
{"formula": "Ni4Rh3Ir2", "space_group": "C2/m", "property": "relaxed structure and formation energy", "method": {"name": "r²SCAN", "program": "dft", "known_error": "On magnetic metals in our tests, it missed measured formation enthalpies by 0.08 eV per atom and volumes by 2% on average. Its competing phases and elements may have used any of our builds. Put on one zero, their energies agreed within 0.13 meV per atom in nine of ten, but about one magnetic run in fifty ended in another state."}, "notes": ["A learned potential took the relaxation's first steps, and DFT finished it. No distortion of lower symmetry was looked for, except any that an order of spins or orbitals brings, so the crystal may be unstable against one.", "The values with spin–orbit coupling rest on a further run, with no atom moved and the spins started along c. All the others leave it out.", "The hull is built from a list of measured and predicted phases of these elements, in the same method. Most of those were relaxed by a learned potential and then loosely by DFT, which in a few left the potential's cell as it was.", "In our tests the cohesive energies of 22 transition metals missed by 0.4 eV per atom on average, and a compound carries its elements' errors in proportion.", "The states at the Fermi level are averaged over about 0.1 eV.", "A label such as Ni1 counts that element's sites, in the structure's order.", "The formation energy is relative to ferromagnetic fcc Ni, fcc Rh and fcc Ir.", "Our list of phases has no other structure of this formula, so none was compared.", "The magnetic orders were compared without spin–orbit coupling, which is strong on Rh, and can change which is lowest.", "r²SCAN can give a metal moments that are too large, or that the real one lacks, and can choose the wrong order."], "structure": {"cell": {"a": 13.675, "b": 2.644, "c": 6.337, "beta": 90.08}, "sites": [["Ni", "4i", 0.2227, 0, 0.3386], ["Ni", "4i", 0.4439, 0, 0.6651], ["Rh", "2a", 0, 0, 0], ["Rh", "4i", 0.1113, 0, 0.6585], ["Ir", "4i", 0.3328, 0, 0.9932]], "relaxed_in": "r²SCAN", "before_relaxation": {"source": "a calculated one from the Alexandria database", "space_group": "C2/m", "cell": {"a": 13.749, "b": 2.679, "c": 6.38, "beta": 90.28}, "sites": [["Ni", "4i", 0.2219, 0, 0.3355], ["Ni", "4i", 0.4433, 0, 0.6664], ["Rh", "2a", 0, 0, 0], ["Rh", "4i", 0.1114, 0, 0.6578], ["Ir", "4i", 0.3324, 0, 0.9983]]}}, "values": {"formation_energy_eV_per_atom": 0.04, "energy_above_hull_meV_per_atom": 55, "cohesive_energy_eV_per_atom": 5.42, "band_gap_eV": 0.0, "states_at_fermi_level_per_eV_per_atom": 1.13, "unenhanced_sommerfeld_coefficient_mJ_per_K2_per_mol_of_atoms": 2.66, "density_g_per_cm3": 13.45, "volume_Å3_per_atom": 12.73, "magnetic_order": "ferromagnetic", "kind_of_order_is_decided_in_this_method": true, "net_moment_μB_per_formula_unit": 6.05, "formation_energy_with_spin_orbit_eV_per_atom": 0.033, "band_gap_with_spin_orbit_eV": 0.0, "states_at_fermi_level_with_spin_orbit_per_eV_per_atom": 1.15, "dimensions_of_bonding": 3, "is_polar": false, "nearest_neighbours_Å": {"Ni–Rh": 2.54, "Ni–Ir": 2.58}, "neighbours": {"Ni1": "3 Rh (1 at 2.54 and 2 at 2.63 Å), 6 Ni (2 at 2.55, 2 at 2.63 and 2 at 2.64 Å) and 3 Ir (2 at 2.60 and 1 at 2.66 Å) [cuboctahedron]", "Ni2": "6 Rh (2 at 2.55, 2 at 2.61 and 2 at 2.64 Å), 1 Ir at 2.58 Å and 5 Ni (1 at 2.60, 2 at 2.63 and 2 at 2.64 Å) [cuboctahedron]", "Rh1": "4 Ni at 2.61 Å, 4 Ir at 2.64 Å and 4 Rh (2 at 2.64 and 2 at 2.65 Å) [cuboctahedron]", "Rh2": "7 Ni at 2.54 to 2.64 Å, 3 Rh (2 at 2.64 and 1 at 2.65 Å) and 2 Ir at 2.68 Å [cuboctahedron]", "Ir": "4 Ni (1 at 2.58, 2 at 2.60 and 1 at 2.66 Å), 4 Ir (2 at 2.62 and 2 at 2.64 Å) and 4 Rh (2 at 2.64 and 2 at 2.68 Å) [cuboctahedron]"}, "lowest_mixture_of_other_formulas": [{"formula": "Rh2Ir", "space_group": "Immm", "share_of_atoms": 0.5, "formation_energy_eV_per_atom": -0.025, "structure_is_from": "Alexandria"}, {"formula": "Ni", "share_of_atoms": 0.389}, {"formula": "NiIr", "space_group": "I4_1/amd", "share_of_atoms": 0.111, "formation_energy_eV_per_atom": -0.021, "structure_is_from": "Alexandria"}], "energy_above_that_mixture_meV_per_atom": 55}, "run_times": {"relaxation_and_ground_state": ["The learned potential PET-OMat, first guess at the structure, which DFT may not use (9 atoms): 10 s on 4 vCPUs (AMD EPYC).", "r²SCAN single point, 2 runs (9 atoms): 11 s (80 k-points, spin-polarised) and 13 s (360 k-points, light settings) on 4 vCPUs (Intel Xeon).", "r²SCAN single point, 37 runs (spin-polarised): from 6 s (9 atoms, 360 k-points, light settings) to 2.7 min (36 atoms, 100 k-points, light settings) on 16 vCPUs, summing to 20 min.", "r²SCAN relaxation, 3 runs (spin-polarised, 5 steps): from 25 s (9 atoms, 320 k-points) to 52 s (36 atoms, 80 k-points) on 16 vCPUs (AMD EPYC), summing to 2.1 min.", "r²SCAN single point, with its SCF unconverged (18 atoms, 200 k-points, spin-polarised, light settings): 5.9 min on 16 vCPUs (Intel Xeon).", "r²SCAN single point (18 atoms, 200 k-points, spin-polarised, light settings): 8.7 min on 32 vCPUs (Intel Xeon).", "r²SCAN single point, 4 runs (18 atoms, 240 k-points, spin-polarised, light settings): 3.1 to 7.4 min each on 16 vCPUs, summing to 20 min.", "r²SCAN single point with band energies, 2 runs (9 atoms, 800 k-points, bands at 248 k-points, spin-polarised): 35 to 54 s each on 16 vCPUs (Intel Xeon).", "r²SCAN single point with density of states (9 atoms, 225 k-points, 1,800-point k-mesh for the density of states, spin-polarised): 14 s on 16 vCPUs (AMD EPYC).", "r²SCAN+SOC single point with density of states (9 atoms, 225 k-points, 1,800-point k-mesh for the density of states): 2.9 min on 16 vCPUs (Intel Xeon).", "Together these used 18 vCPU-hours."]}}